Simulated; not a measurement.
{"material": "amorphous SiO₂/largely crystalline HfO₂ with an oxide layer of 50% Mg and 50% Sr", "family": "dipole layers between amorphous silica and largely crystalline hafnia", "design": {"dopant": "Mg", "codopant": "Sr", "share": 50}, "added_cations_1e14_per_cm2": {"Mg": 3.63, "Sr": 3.63}, "method": "Learned potentials made this structure. NEP89 quenched the two films, and PET-MAD relaxed them, and then, with every mass set to 25 u, melted the middle of the stack at 5000 K, held it at 3200 K for 4.5 ps, cooled it to 1400 K in 9 ps and then to 100 K, and relaxed it. r²SCAN at 500 eV (PAW, Γ point, dipole correction) then relaxed it for up to 12 steps, towards 0.12 eV/Å. Atoms tagged 0 stayed where the potentials put them, and those tagged 2 moved as one body. The undoped stacks' and crystalline oxides' values were calculated beforehand in the DFT code, with the same PAW files. A threshold shift is the vacuum step of a blank, which is the same stack with a layer of HfO₂, less this stack's.", "check_against_measurements": "This method missed its check: for six elements, differences between mean shifts were 0.32 V off, where 0.25 was allowed and predicting no change gives 0.44. That supports a large change's direction, and not its size. The other quantities are unchecked. Measured with Sr alone, in other stacks: the most negative of five caps of unknown dose (Kirsch et al., Applied Physics Letters, 2008), whose shifts were 0.25 to 0.6 V in size (Sivasubramani et al., VLSI Symposium 2007).", "limits": "There is no silicon channel, gate metal or fixed charge, and the layer was put at the interface by hand. The potentials have no explicit long-range electrostatics. PET-MAD's energies favour large dipoles more than r²SCAN's do, so it probably exaggerates differences between layers. The slab's free faces can set its gap. The melt's height is fixed by an assumed volume for each oxide, which the added thickness mostly repeats.", "note": "This is one small glass. Its step scatters from glass to glass by 0.6 to 1.2 V, depending on the layer, so only the mean of many is a prediction. A state's shares are as the DFT code divides it among the atoms, and another division would give other shares.", "zero_of_the_shifts": "The blank only adds HfO₂ to HfO₂, which should shift nothing, yet its vacuum step lies 0.26 ± 0.05 V from that of the stack with no layer, for an unknown cause. So the zero of these shifts is unsure by about that much, and those from the blank were mostly more negative than the measured ones.", "threshold_shift_of_all_cells_V": {"mean": -0.717, "standard_error": 0.08, "cells": 128, "mean_from_the_stack_with_no_layer": -0.452}, "r2SCAN": {"vacuum_step_hafnia_less_silica_eV": -1.319, "slab_gap_eV": 4.125, "highest_filled_state_shares": {"O": 0.96, "Si": 0.03, "Hf": 0.0, "Mg": 0.0, "Sr": 0.0}, "lowest_empty_state_shares": {"O": 0.53, "Si": 0.03, "Hf": 0.29, "Mg": 0.08, "Sr": 0.08}, "threshold_shift_V": -0.503, "largest_force_left_eV_per_angstrom": 0.101, "dopants": {"Mg": {"effective_coordination_number": 3.7, "oxygen_bond_angstrom": 1.994, "share_of_its_oxygens_on_Si": 0.81, "share_of_its_oxygens_on_Hf": 0.31}, "Sr": {"effective_coordination_number": 5.62, "oxygen_bond_angstrom": 2.57, "share_of_its_oxygens_on_Si": 0.57, "share_of_its_oxygens_on_Hf": 0.52}}, "Si_O_Si_bridges": 39, "oxygens_on_one_Si": 18, "O_O_bonds": 0}, "structure_from_the_learned_potentials": {"cell_angstrom": [10.5, 10.5, 29.0], "elements": "O O Si O O O O O O Si Si Si Si O O Si O Si O O O Si Si O O Si O O Si O O O O Si O Si Si O O Si O O O O O O O O Si O O O Si O O O O Si Si Si Si O Si Si O O O O O Si O O Hf O O Hf O Hf Hf O O O Hf Hf O O Hf O Hf O Hf O O O Hf O Hf O O O O O Hf O O O O O O O O O O O O O O O O Hf O O Hf Hf O O O Hf O O Hf Hf O O O Hf O O Hf Hf O Hf Hf Hf Mg Sr Sr Sr O Mg O O Mg O Mg O O O Sr O", "tags": "1100100101001000111011101110101010011110011010010110010101100001001110102121212121212111222222121111122122221112111121111112112222112222122121221111111111111111", "positions_angstrom": [[2.036, 4.369, 14.266], [4.39, 8.76, 10.075], [0.344, 5.976, 6.408], [9.718, 9.804, 5.596], [6.137, 1.746, 15.007], [4.152, 6.838, 8.094], [7.251, 0.693, 5.48], [3.368, 2.599, 12.914], [0.529, 8.757, 7.715], [7.634, 10.434, 11.494], [0.458, 9.596, 9.087], [3.5, 6.407, 6.667], [6.71, 4.296, 13.142], [6.832, 5.11, 6.958], [0.654, 3.058, 8.139], [5.507, 4.121, 6.826], [7.111, 10.398, 9.937], [9.431, 8.066, 11.385], [7.759, 5.526, 9.344], [6.113, 8.684, 8.1], [2.816, 2.166, 8.472], [4.196, 2.502, 9.216], [8.328, 5.26, 10.854], [4.323, 5.068, 6.211], [1.355, 7.019, 14.608], [10.389, 7.72, 14.184], [6.356, 6.366, 16.593], [5.189, 3.599, 8.334], [1.312, 2.027, 9.149], [5.562, 2.706, 5.954], [7.179, 5.465, 12.095], [8.28, 10.356, 7.684], [8.969, 0.769, 11.786], [6.818, 10.139, 8.367], [4.544, 0.043, 5.564], [2.14, 2.765, 14.032], [5.174, 5.426, 15.936], [6.363, 0.052, 12.476], [9.935, 8.975, 10.139], [5.759, 1.071, 6.117], [3.595, 9.379, 7.715], [3.383, 10.238, 12.047], [3.906, 3.476, 10.464], [9.48, 6.137, 7.337], [6.869, 9.01, 15.35], [8.721, 3.647, 7.688], [3.735, 7.748, 5.705], [1.93, 9.621, 10.008], [0.486, 8.895, 6.081], [1.099, 2.13, 10.724], [6.066, 5.042, 14.51], [1.92, 6.02, 6.885], [4.563, 8.34, 8.519], [3.894, 5.315, 12.326], [1.916, 9.595, 5.636], [9.324, 6.534, 11.055], [0.292, 7.362, 5.511], [3.493, 10.102, 10.455], [7.628, 2.416, 15.076], [8.717, 0.44, 6.212], [3.476, 9.358, 6.086], [0.119, 4.393, 5.929], [10.071, 3.192, 6.923], [4.133, 3.784, 12.001], [9.642, 1.796, 6.211], [0.574, 0.648, 8.711], [0.059, 8.181, 12.576], [3.803, 6.169, 15.429], [7.889, 3.31, 13.674], [8.234, 5.179, 7.825], [8.037, 8.775, 11.827], [5.866, 0.78, 7.714], [6.655, 5.975, 21.993], [4.254, 10.054, 14.666], [4.906, 7.088, 21.702], [6.916, 8.179, 17.539], [6.654, 4.602, 23.465], [4.733, 4.614, 19.314], [1.408, 3.311, 23.093], [6.457, 0.638, 19.921], [3.157, 4.602, 23.464], [4.736, 4.373, 17.136], [8.406, 8.561, 23.089], [1.437, 4.728, 19.281], [1.409, 9.816, 21.506], [8.246, 2.228, 18.689], [8.411, 5.576, 15.946], [8.726, 1.264, 15.334], [3.155, 5.975, 21.99], [3.156, 9.852, 23.465], [10.156, 0.728, 21.989], [10.156, 4.604, 23.466], [3.156, 2.161, 23.52], [6.656, 7.411, 23.518], [1.346, 10.297, 19.319], [1.408, 4.566, 21.509], [9.965, 7.29, 18.4], [8.806, 5.413, 17.948], [6.085, 8.303, 19.331], [1.711, 0.933, 17.691], [10.217, 4.727, 15.759], [8.404, 4.566, 21.51], [8.406, 3.311, 23.092], [3.247, 5.809, 19.806], [10.156, 2.163, 23.517], [3.155, 7.41, 23.515], [4.906, 1.84, 21.702], [10.156, 7.414, 23.517], [10.304, 5.983, 19.93], [9.112, 6.741, 14.308], [8.788, 7.547, 16.734], [8.404, 9.816, 21.505], [4.876, 9.024, 17.292], [10.145, 0.614, 19.849], [6.65, 5.003, 19.692], [0.959, 8.745, 18.25], [8.406, 7.09, 21.701], [1.818, 3.834, 17.337], [1.212, 6.253, 17.766], [5.615, 0.019, 15.968], [7.448, 10.229, 17.412], [3.374, 3.17, 19.247], [8.514, 4.051, 19.407], [6.656, 0.725, 21.992], [8.683, 8.673, 19.0], [3.22, 0.171, 19.859], [10.155, 9.854, 23.458], [1.407, 8.561, 23.089], [4.906, 9.813, 21.508], [1.408, 1.842, 21.702], [8.249, 0.208, 19.234], [3.197, 2.252, 17.391], [4.907, 4.564, 21.507], [6.657, 2.161, 23.518], [6.657, 9.852, 23.464], [4.907, 8.559, 23.091], [10.469, 3.448, 19.297], [8.406, 1.842, 21.701], [3.156, 0.725, 21.993], [1.514, 5.309, 16.032], [1.406, 7.091, 21.7], [5.003, 9.966, 19.224], [10.155, 5.976, 21.993], [4.907, 3.31, 23.091], [2.843, 6.019, 13.661], [6.05, 8.228, 13.22], [10.158, 2.469, 16.95], [2.431, 9.024, 16.1], [5.656, 3.328, 12.401], [8.68, 9.814, 15.619], [7.793, 3.614, 16.173], [10.416, 9.14, 14.97], [9.964, 2.522, 11.883], [4.747, 1.009, 17.622], [4.672, 0.856, 13.099], [2.737, 2.121, 15.404], [0.764, 2.138, 13.521], [9.03, 3.892, 11.053], [0.951, 0.05, 12.299], [4.34, 0.955, 9.936]]}, "structure_after_r2SCAN": {"cell_angstrom": [10.5, 10.5, 29.0], "elements": "O O Si O O O O O O Si Si Si Si O O Si O Si O O O Si Si O O Si O O Si O O O O Si O Si Si O O Si O O O O O O O O Si O O O Si O O O O Si Si Si Si O Si Si O O O O O Si O O Hf O O Hf O Hf Hf O O O Hf Hf O O Hf O Hf O Hf O O O Hf O Hf O O O O O Hf O O O O O O O O O O O O O O O O Hf O O Hf Hf O O O Hf O O Hf Hf O O O Hf O O Hf Hf O Hf Hf Hf Mg Sr Sr Sr O Mg O O Mg O Mg O O O Sr O", "tags": "1100100101001000111011101110101010011110011010010110010101100001001110102121212121212111222222121111122122221112111121111112112222112222122121221111111111111111", "positions_angstrom": [[2.113, 4.652, 14.206], [4.372, 8.767, 10.072], [0.344, 5.976, 6.408], [9.718, 9.804, 5.596], [6.192, 2.182, 15.041], [4.152, 6.838, 8.094], [7.251, 0.693, 5.48], [3.374, 2.787, 12.864], [0.529, 8.757, 7.715], [7.641, 10.596, 11.47], [0.458, 9.596, 9.087], [3.5, 6.407, 6.667], [6.667, 4.553, 13.076], [6.832, 5.11, 6.958], [0.654, 3.058, 8.139], [5.507, 4.121, 6.826], [7.095, 10.453, 9.928], [9.382, 8.235, 11.35], [7.752, 5.584, 9.317], [6.113, 8.684, 8.1], [2.823, 2.151, 8.428], [4.184, 2.508, 9.194], [8.336, 5.411, 10.83], [4.323, 5.068, 6.211], [1.385, 7.33, 14.478], [10.433, 8.047, 14.072], [6.407, 6.812, 16.385], [5.189, 3.599, 8.334], [1.325, 2.018, 9.123], [5.562, 2.706, 5.954], [7.149, 5.672, 11.997], [8.28, 10.356, 7.684], [8.984, 0.928, 11.741], [6.818, 10.139, 8.367], [4.544, 0.043, 5.564], [2.188, 3.038, 14.008], [5.204, 5.847, 15.798], [6.37, 0.3, 12.439], [9.817, 9.082, 10.05], [5.759, 1.071, 6.117], [3.595, 9.379, 7.715], [3.393, 10.269, 12.041], [3.871, 3.505, 10.412], [9.48, 6.137, 7.337], [6.929, 9.445, 15.296], [8.721, 3.647, 7.688], [3.735, 7.748, 5.705], [1.906, 9.609, 10.029], [0.486, 8.895, 6.081], [1.14, 2.16, 10.701], [5.959, 5.332, 14.379], [1.92, 6.02, 6.885], [4.563, 8.34, 8.519], [3.834, 5.485, 12.148], [1.916, 9.595, 5.636], [9.297, 6.706, 11.015], [0.292, 7.362, 5.511], [3.471, 10.106, 10.444], [7.68, 2.83, 15.071], [8.717, 0.44, 6.212], [3.476, 9.358, 6.086], [0.119, 4.393, 5.929], [10.071, 3.192, 6.923], [4.125, 3.951, 11.907], [9.642, 1.796, 6.211], [0.574, 0.648, 8.711], [0.084, 8.397, 12.449], [3.84, 6.63, 15.278], [7.888, 3.648, 13.637], [8.234, 5.179, 7.825], [8.02, 8.954, 11.869], [5.866, 0.78, 7.714], [6.75, 6.514, 21.89], [4.324, 10.387, 14.616], [5.001, 7.628, 21.599], [7.001, 8.614, 17.439], [6.748, 5.141, 23.362], [4.799, 5.117, 19.222], [1.502, 3.851, 22.99], [6.55, 1.141, 19.832], [3.252, 5.142, 23.361], [4.758, 4.861, 17.038], [8.501, 9.101, 22.986], [1.531, 5.225, 19.176], [1.504, 10.356, 21.404], [8.336, 2.686, 18.597], [8.503, 5.997, 15.9], [8.786, 1.681, 15.323], [3.25, 6.514, 21.888], [3.25, 10.391, 23.362], [10.251, 1.268, 21.886], [10.251, 5.144, 23.363], [3.251, 2.701, 23.417], [6.751, 7.95, 23.415], [1.433, 10.742, 19.235], [1.502, 5.105, 21.407], [10.104, 7.776, 18.27], [8.889, 5.908, 17.893], [6.263, 8.81, 19.266], [1.732, 1.453, 17.682], [10.292, 5.13, 15.696], [8.499, 5.106, 21.408], [8.501, 3.85, 22.99], [3.335, 6.339, 19.696], [10.251, 2.702, 23.414], [3.25, 7.95, 23.413], [5.001, 2.379, 21.6], [10.251, 7.953, 23.414], [10.462, 6.546, 19.825], [9.136, 7.104, 14.238], [8.865, 8.008, 16.634], [8.499, 10.355, 21.402], [4.94, 9.419, 17.241], [10.244, 1.106, 19.752], [6.723, 5.484, 19.566], [1.132, 9.2, 18.123], [8.5, 7.63, 21.599], [1.89, 4.258, 17.273], [1.336, 6.717, 17.603], [5.671, 0.446, 15.91], [7.473, 10.656, 17.365], [3.438, 3.68, 19.191], [8.569, 4.502, 19.316], [6.75, 1.265, 21.89], [8.896, 9.181, 18.903], [3.309, 0.672, 19.759], [10.25, 10.394, 23.356], [1.502, 9.101, 22.986], [5.0, 10.352, 21.405], [1.502, 2.382, 21.6], [8.338, 0.658, 19.16], [3.256, 2.673, 17.367], [5.002, 5.103, 21.405], [6.752, 2.7, 23.416], [6.751, 10.392, 23.361], [5.001, 9.098, 22.989], [10.529, 3.988, 19.24], [8.5, 2.381, 21.599], [3.25, 1.265, 21.891], [1.6, 5.681, 15.919], [1.5, 7.63, 21.598], [5.107, 10.444, 19.151], [10.25, 6.516, 21.891], [5.002, 3.85, 22.988], [2.845, 6.296, 13.476], [5.996, 8.539, 13.283], [10.25, 2.884, 16.903], [2.689, 9.116, 16.069], [5.653, 3.54, 12.335], [8.757, 10.212, 15.484], [7.853, 4.066, 16.126], [10.476, 9.506, 14.774], [10.006, 2.669, 11.823], [4.819, 1.431, 17.567], [4.633, 1.049, 12.952], [2.82, 2.467, 15.391], [0.809, 2.404, 13.513], [9.098, 4.083, 11.066], [0.992, 0.236, 12.378], [4.316, 0.973, 9.941]]}, "run_times": ["melt and quench of 2 cells with the learned potential PET-MAD, 64 runs (160 atoms): 1,977 to 6,755 s each on 4 vCPUs (AMD EPYC, Intel Xeon).", "r²SCAN relaxation, 128 runs (160 atoms): 87 to 1,146 s each on 16 vCPUs (AMD EPYC, Intel Xeon).", "HSE06 single point, 4 runs (160 atoms): 406 to 487 s each on 16 vCPUs (AMD EPYC)."]}